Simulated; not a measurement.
{"formula": "Mg2SnO4", "space_group": "P4_122", "property": "Raman spectrum", "method": {"name": "harmonic modes at Γ, from force constants, Born charges and Raman tensors by perturbation theory in r²SCAN, with Placzek's formula for a powder's areas at 532 nm and 300 K, off resonance", "program": "The DFT code, with our own scripts for the modes, their symmetries and their areas", "known_error": "In our tests on 40 insulators, half of 110 measured Raman lines were met within 1.4%, and nine in ten within 7%; the line of largest area was the one that is measured strongest in 8 of 10 crystals (whose spectra we took from memory), and no efficiency was set against a measured one."}, "notes": ["Strongest means of largest area. Widths aren't calculated, and a narrow line may stand taller.", "Only a few kinds of bond are examined in naming a mode's motion, so it may also stretch others.", "The values leave out spin–orbit coupling.", "The remaining notes are on the crystal's structure and ground state.", "The gap in r²SCAN is typically 20 to 30% too narrow, by our tests."], "structure": {"cell": {"a": 6.113, "c": 8.635}, "sites": [["Mg", "4a", 0, 0.2326, 0], ["Mg", "4c", 0.251, 0.251, 0.375], ["Sn", "4b", 0.5, 0.2343, 0], ["O", "8d", 0.0132, 0.2532, 0.7578], ["O", "8d", 0.2552, 0.4782, 0.9905]], "relaxed_in": "r²SCAN", "starting_structure": "a calculated one from the Alexandria database"}, "values": {"lines_allowed_by_symmetry": 50, "strongest_line_cm-1": 668, "strongest_line_percent_of_area": 43, "strongest_line_efficiency_1e-9_per_cm_per_sr": 72, "total_efficiency_1e-9_per_cm_per_sr": 170, "lines": [{"frequency_cm-1": 115, "symmetry": "B1", "area_percent_of_strongest": "<1", "kinetic_energy_and_motion": "Sn 80%"}, {"frequency_cm-1": 118, "symmetry": "B2", "area_percent_of_strongest": "<1", "kinetic_energy_and_motion": "Sn 74%, O 16%"}, {"frequency_cm-1": 130, "symmetry": "E", "area_percent_of_strongest": "<1", "kinetic_energy_and_motion": "Sn 82%"}, {"frequency_cm-1": 147, "symmetry": "A1", "area_percent_of_strongest": 12, "kinetic_energy_and_motion": "Sn 62%, Mg 20%, O 18%"}, {"frequency_cm-1": 195, "symmetry": "E", "area_percent_of_strongest": "<1", "kinetic_energy_and_motion": "Sn 67%, Mg 20%"}, {"frequency_cm-1": 199, "symmetry": "B1", "area_percent_of_strongest": 1, "kinetic_energy_and_motion": "Mg 72%, O 28%"}, {"frequency_cm-1": 224, "symmetry": "B2", "area_percent_of_strongest": "<1", "kinetic_energy_and_motion": "Sn 60%, Mg 26%"}, {"frequency_cm-1": 235, "symmetry": "E", "area_percent_of_strongest": "<1", "kinetic_energy_and_motion": "Mg 57%, O 23%, Sn 20%"}, {"frequency_cm-1": 248, "symmetry": "B2", "area_percent_of_strongest": "<1", "kinetic_energy_and_motion": "O 44%, Mg 38%, Sn 18%"}, {"frequency_cm-1": 254, "symmetry": "E", "area_percent_of_strongest": 2, "kinetic_energy_and_motion": "Mg 68%, O 26%"}, {"frequency_cm-1": 266, "symmetry": "E", "area_percent_of_strongest": "<1", "kinetic_energy_and_motion": "O 49%, Mg 41%"}, {"frequency_cm-1": 269, "symmetry": "B1", "area_percent_of_strongest": "<1", "kinetic_energy_and_motion": "Mg 61%, O 39%"}, {"frequency_cm-1": 272, "symmetry": "A1", "area_percent_of_strongest": 2, "kinetic_energy_and_motion": "Mg 61%, Sn 28%"}, {"frequency_cm-1": 287, "symmetry": "E", "area_percent_of_strongest": "<1", "kinetic_energy_and_motion": "Mg 67%, O 32%"}, {"frequency_cm-1": 298, "symmetry": "B2", "area_percent_of_strongest": "<1", "kinetic_energy_and_motion": "Mg 78%"}, {"frequency_cm-1": 312, "symmetry": "E", "area_percent_of_strongest": "<1", "kinetic_energy_and_motion": "O 62%, Mg 37%"}, {"frequency_cm-1": 333, "symmetry": "A1", "area_percent_of_strongest": 8, "kinetic_energy_and_motion": "O 89%"}, {"frequency_cm-1": 335, "symmetry": "B1", "area_percent_of_strongest": 2, "kinetic_energy_and_motion": "Mg 58%, O 38%; stretches Mg–O"}, {"frequency_cm-1": 338, "symmetry": "B2", "area_percent_of_strongest": 3, "kinetic_energy_and_motion": "O 69%, Mg 24%"}, {"frequency_cm-1": 345, "symmetry": "E", "area_percent_of_strongest": "<1", "kinetic_energy_and_motion": "O 70%, Mg 17%"}, {"frequency_cm-1": 366, "symmetry": "A1", "area_percent_of_strongest": 17, "kinetic_energy_and_motion": "Mg 72%, O 26%"}, {"frequency_cm-1": 376, "symmetry": "B1", "area_percent_of_strongest": "<1", "kinetic_energy_and_motion": "O 60%, Mg 39%; stretches Mg–O"}, {"frequency_cm-1": 378, "symmetry": "E", "area_percent_of_strongest": 1, "kinetic_energy_and_motion": "Mg 48%, O 46%; stretches Mg–O"}, {"frequency_cm-1": 379, "symmetry": "B2", "area_percent_of_strongest": 2, "kinetic_energy_and_motion": "O 75%, Mg 23%; stretches Mg–O"}, {"frequency_cm-1": 388, "symmetry": "E", "area_percent_of_strongest": "<1", "kinetic_energy_and_motion": "O 65%, Mg 32%; stretches Mg–O"}, {"frequency_cm-1": 402, "symmetry": "A1", "area_percent_of_strongest": 24, "kinetic_energy_and_motion": "O 86%; stretches Mg–O"}, {"frequency_cm-1": 418, "symmetry": "E", "area_percent_of_strongest": "<1", "kinetic_energy_and_motion": "Mg 71%, O 20%"}, {"frequency_cm-1": 436, "symmetry": "E", "area_percent_of_strongest": "<1", "kinetic_energy_and_motion": "O 83%; stretches Mg–O"}, {"frequency_cm-1": 453, "symmetry": "E", "area_percent_of_strongest": "<1", "kinetic_energy_and_motion": "O 59%, Mg 40%; stretches Mg–O"}, {"frequency_cm-1": 460, "symmetry": "B1", "area_percent_of_strongest": "<1", "kinetic_energy_and_motion": "O 70%, Mg 23%; stretches Mg–O"}, {"frequency_cm-1": 461, "symmetry": "B2", "area_percent_of_strongest": 2, "kinetic_energy_and_motion": "O 71%, Mg 29%; stretches Mg–O"}, {"frequency_cm-1": 477, "symmetry": "B2", "area_percent_of_strongest": "<1", "kinetic_energy_and_motion": "Mg 56%, O 23%, Sn 22%"}, {"frequency_cm-1": 489, "symmetry": "A1", "area_percent_of_strongest": "<1", "kinetic_energy_and_motion": "O 96%; stretches Sn–O and Mg–O"}, {"frequency_cm-1": 494, "symmetry": "E", "area_percent_of_strongest": "<1", "kinetic_energy_and_motion": "O 85%; stretches Mg–O and Sn–O"}, {"frequency_cm-1": 501, "symmetry": "E", "area_percent_of_strongest": "<1", "kinetic_energy_and_motion": "O 87%; stretches Sn–O"}, {"frequency_cm-1": 504, "symmetry": "B2", "area_percent_of_strongest": "<1", "kinetic_energy_and_motion": "O 87%; stretches Mg–O"}, {"frequency_cm-1": 505, "symmetry": "B1", "area_percent_of_strongest": "<1", "kinetic_energy_and_motion": "O 87%; stretches Mg–O"}, {"frequency_cm-1": 514, "symmetry": "B1", "area_percent_of_strongest": "<1", "kinetic_energy_and_motion": "O 89%; stretches Sn–O"}, {"frequency_cm-1": 534, "symmetry": "B1", "area_percent_of_strongest": 1, "kinetic_energy_and_motion": "O 83%; stretches Mg–O and Sn–O"}, {"frequency_cm-1": 541, "symmetry": "A1", "area_percent_of_strongest": 34, "kinetic_energy_and_motion": "O 82%, Mg 18%; stretches Mg–O"}, {"frequency_cm-1": 546, "symmetry": "E", "area_percent_of_strongest": "<1", "kinetic_energy_and_motion": "O 88%"}, {"frequency_cm-1": 562, "symmetry": "E", "area_percent_of_strongest": "<1", "kinetic_energy_and_motion": "O 87%; stretches Sn–O and Mg–O"}, {"frequency_cm-1": 569, "symmetry": "B2", "area_percent_of_strongest": 2, "kinetic_energy_and_motion": "O 93%; stretches Sn–O"}, {"frequency_cm-1": 586, "symmetry": "E", "area_percent_of_strongest": 2, "kinetic_energy_and_motion": "O 91%; stretches Sn–O"}, {"frequency_cm-1": 592, "symmetry": "A1", "area_percent_of_strongest": 3, "kinetic_energy_and_motion": "O 94%; stretches Sn–O"}, {"frequency_cm-1": 630, "symmetry": "E", "area_percent_of_strongest": "<1", "kinetic_energy_and_motion": "O 90%; stretches Sn–O and Mg–O"}, {"frequency_cm-1": 631, "symmetry": "B1", "area_percent_of_strongest": 2, "kinetic_energy_and_motion": "O 94%; stretches Sn–O"}, {"frequency_cm-1": 635, "symmetry": "B2", "area_percent_of_strongest": "<1", "kinetic_energy_and_motion": "O 98%; stretches Sn–O and Mg–O"}, {"frequency_cm-1": 667, "symmetry": "E", "area_percent_of_strongest": 1, "kinetic_energy_and_motion": "O 89%; stretches Mg–O and Sn–O"}, {"frequency_cm-1": 668, "symmetry": "A1", "area_percent_of_strongest": 100, "kinetic_energy_and_motion": "O 98%; stretches Sn–O and Mg–O"}], "optical_modes_by_where_symmetry_allows_them": {"Raman": "9A1 + 10B1 + 11B2", "infrared": "11A2", "Raman and infrared": "20E"}, "mean_electronic_permittivity": 3.25}, "ground_state": {"method": "r²SCAN", "program": "dft", "energy_above_hull_meV_per_atom": 0, "magnetic_order": "none"}, "notes_on_the_results": {"notes": ["In the vibration at 668 cm⁻¹, with the largest move of an atom taken as 0.1 Å, the first-order changes of length include −0.02 to +0.08 Å for Mg–O (1.98 to 2.17 Å long, and changing most at 1.98) and −0.10 to −0.04 Å for Sn–O (2.03 to 2.11 Å long, and changing most at 2.03).", "For the three strongest lines, the sites with at least 15% of the kinetic energy are: O1 (68%) and O2 (30%) in the A1 line at 668 cm⁻¹; O1 (52%), O2 (30%) and Mg2 (18%) in the A1 line at 541 cm⁻¹; O2 (65%) and O1 (21%) in the A1 line at 402 cm⁻¹. An element's sites are numbered in the structure's order.", "Polar modes are given at their transverse frequencies, with only the Raman area that is scattered within about 15 cm⁻¹ of those. Their longitudinal and oblique waves scatter at other frequencies, up to 718 cm⁻¹, and are left out of the lines, the total and the shares.", "A separate calculation of its harmonic spectrum, by frozen waves, found no imaginary mode at its own wavevectors."]}, "run_times": {"this_property": ["r²SCAN DFPT Γ-point phonons, permittivity and Born charges with their ground state (28 atoms, 36 k-points, further k-points of its own for the field's response): 95 s on 16 vCPUs (AMD EPYC).", "r²SCAN DFPT Raman tensors and χ⁽²⁾ with their ground state (28 atoms, 18 k-points, 48-point k-mesh for the density and further k-points of its own for the field's response): 56 s on 16 vCPUs (AMD EPYC).", "Together these used 40 vCPU-minutes."]}}